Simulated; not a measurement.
{"material": "amorphous Ta₀.₈Al₀.₂O₂.₃ on 4H-SiC", "family": "amorphous insulators on GaN and silicon carbide", "design": {"channel": "4H-SiC", "host": "Ta", "guest": "Al", "share": 0.2, "nitrogen": 0}, "what": "one periodic stack of amorphous Ta₀.₈Al₀.₂O₂.₃ and 4H-SiC(0001), with two interfaces", "formula": "Al6Ta24C120H24O81Si120", "method": "Quenched from the melt with the learned potential PET-MAD, and partly relaxed in r²SCAN with the channel's inner planes held. The barriers use this stack's line-up, HSE06 edges for the channel, and dielectric-dependent PBE0 edges for the vibrating glass. The channel is two mirrored halves, whose backs are capped with hydrogen and face each other across a gap.", "check_against_measurements": {"summary": "Barriers for holes were compared with 18 photoemission values from three groups, mostly of simple oxides on GaN. A change of insulator within one group's values was 0.63 eV off, against 1.03 eV for predicting no change, but among the metal oxides alone it was hardly better than predicting no change. Barriers for electrons failed the same check (1.6 eV off, no better than no change), and oxynitrides, the interface's own dipole and the other properties are unchecked.", "properties": {"barrier for holes": {"bar": "missed, with an error in a change of 0.63 eV, where 0.5 was allowed and predicting no change gives 1.03", "least_change_taken_as_resolved": "0.65 eV"}}, "failed": {"barrier for electrons": "an error in a change of 1.63 eV, against a bar of 0.50 and 1.60 for predicting no change"}}, "known_limit": "Against 12 measured cases on GaN and SiC, ten of this method's conduction edges were within about 0.8 eV, as often high as low. MgO's was about 3 eV too low, and that of an oxide of Al and Ti 1.5 eV too high. So a change in the barrier for electrons between insulators was no better than predicting none.", "caveats": ["By our own rule, a cell is partly crystallised if its cations' strongest Bragg peak is over half a perfect crystal's. Glassy ones have 0.15 to 0.4 of it, and some lie between.", "The hybrid's gaps of these glasses can miss those of real films by about 2 eV either way. Silica's is 9.9 eV against a measured 8.9 (Afanas'ev and Stesmans, 2000), and MgO's barriers on GaN are 2.3 eV for holes and 0.1 for electrons, against a measured 1.2 and 2.8 (Supardan and colleagues, 2019)."], "quench_ps": 13.8, "partly_crystallised": false, "strongest_bragg_peak_of_the_cations": 0.278, "barriers_ev": {"electrons": 0.138, "holes": 2.401}, "r2scan_gap_at_one_k_point_ev": 2.304, "largest_force_left_ev_angstrom": 0.08, "structure_from_learned_potential": {"lattice_angstrom": [[9.228, 5.328, 0.0], [-9.228, 5.328, 0.0], [0.0, 0.0, 45.356]], "sites_fractional": [["Si", 0.0056, 0.5074, 0.6057], ["Si", 0.1655, 0.8372, 0.604], ["Si", 0.0028, 0.0053, 0.602], ["Si", 0.168, 0.3395, 0.6042], ["Si", 0.3358, 0.6744, 0.6053], ["Si", 0.3297, 0.169, 0.6039], ["Si", 0.5008, 0.5048, 0.6051], ["Si", 0.668, 0.8396, 0.6049], ["Si", 0.5032, 0.0067, 0.6049], ["Si", 0.6753, 0.3424, 0.6043], ["Si", 0.8339, 0.6797, 0.6063], ["Si", 0.8374, 0.1721, 0.6035], ["C", 0.1681, 0.671, 0.5903], ["C", 0.3343, 0.0047, 0.5912], ["C", 0.1681, 0.1739, 0.5894], ["C", 0.3346, 0.5052, 0.5911], ["C", 0.5015, 0.8389, 0.5905], ["C", 0.502, 0.3363, 0.5917], ["C", 0.6654, 0.6711, 0.591], ["C", 0.8352, 0.0046, 0.5898], ["C", 0.6706, 0.1732, 0.5903], ["C", 0.8396, 0.5113, 0.5917], ["C", 0.0009, 0.8382, 0.5897], ["C", 0.0019, 0.3397, 0.5909], ["Si", 0.1665, 0.6671, 0.549], ["Si", 0.3336, 0.0006, 0.5491], ["Si", 0.167, 0.1681, 0.5482], ["Si", 0.3337, 0.5012, 0.5492], ["Si", 0.5, 0.8339, 0.5491], ["Si", 0.5004, 0.3337, 0.5493], ["Si", 0.6662, 0.6674, 0.5493], ["Si", 0.8331, 0.0004, 0.5485], ["Si", 0.6672, 0.1676, 0.5488], ["Si", 0.835, 0.5027, 0.5495], ["Si", 0.9997, 0.8333, 0.5486], ["Si", 0.0002, 0.3347, 0.5488], ["C", 0.1667, 0.5, 0.5349], ["C", 0.3333, 0.8333, 0.5349], ["C", 0.1667, 1.0, 0.5349], ["C", 0.3333, 0.3333, 0.5349], ["C", 0.5, 0.6667, 0.5349], ["C", 0.5, 0.1667, 0.5349], ["C", 0.6667, 0.5, 0.5349], ["C", 0.8333, 0.8333, 0.5349], ["C", 0.6667, 1.0, 0.5349], ["C", 0.8333, 0.3333, 0.5349], ["C", 0.0, 0.6667, 0.5349], ["C", 0.0, 0.1667, 0.5349], ["Si", 0.1667, 0.5, 0.4932], ["Si", 0.3333, 0.8333, 0.4932], ["Si", 0.1667, 1.0, 0.4932], ["Si", 0.3333, 0.3333, 0.4932], ["Si", 0.5, 0.6667, 0.4932], ["Si", 0.5, 0.1667, 0.4932], ["Si", 0.6667, 0.5, 0.4932], ["Si", 0.8333, 0.8333, 0.4932], ["Si", 0.6667, 1.0, 0.4932], ["Si", 0.8333, 0.3333, 0.4932], ["Si", 0.0, 0.6667, 0.4932], ["Si", 0.0, 0.1667, 0.4932], ["C", 0.1667, 0.6667, 0.4793], ["C", 0.3333, 0.0, 0.4793], ["C", 0.1667, 0.1667, 0.4793], ["C", 0.3333, 0.5, 0.4793], ["C", 0.5, 0.8333, 0.4793], ["C", 0.5, 0.3333, 0.4793], ["C", 0.6667, 0.6667, 0.4793], ["C", 0.8333, 0.0, 0.4793], ["C", 0.6667, 0.1667, 0.4793], ["C", 0.8333, 0.5, 0.4793], ["C", 0.0, 0.8333, 0.4793], ["C", 0.0, 0.3333, 0.4793], ["Si", 0.1667, 0.6667, 0.4376], ["Si", 0.3333, 0.0, 0.4376], ["Si", 0.1667, 0.1667, 0.4376], ["Si", 0.3333, 0.5, 0.4376], ["Si", 0.5, 0.8333, 0.4376], ["Si", 0.5, 0.3333, 0.4376], ["Si", 0.6667, 0.6667, 0.4376], ["Si", 0.8333, 0.0, 0.4376], ["Si", 0.6667, 0.1667, 0.4376], ["Si", 0.8333, 0.5, 0.4376], ["Si", 0.0, 0.8333, 0.4376], ["Si", 0.0, 0.3333, 0.4376], ["C", 1.0, 0.5, 0.4239], ["C", 0.1667, 0.8333, 0.4239], ["C", 0.0, 0.0, 0.4239], ["C", 0.1667, 0.3333, 0.4239], ["C", 0.3333, 0.6667, 0.4239], ["C", 0.3333, 0.1667, 0.4239], ["C", 0.5, 0.5, 0.4239], ["C", 0.6667, 0.8333, 0.4239], ["C", 0.5, 1.0, 0.4239], ["C", 0.6667, 0.3333, 0.4239], ["C", 0.8333, 0.6667, 0.4239], ["C", 0.8333, 0.1667, 0.4239], ["Si", 1.0, 0.5, 0.3821], ["Si", 0.1667, 0.8333, 0.3821], ["Si", 0.0, 0.0, 0.3821], ["Si", 0.1667, 0.3333, 0.3821], ["Si", 0.3333, 0.6667, 0.3821], ["Si", 0.3333, 0.1667, 0.3821], ["Si", 0.5, 0.5, 0.3821], ["Si", 0.6667, 0.8333, 0.3821], ["Si", 0.5, 1.0, 0.3821], ["Si", 0.6667, 0.3333, 0.3821], ["Si", 0.8333, 0.6667, 0.3821], ["Si", 0.8333, 0.1667, 0.3821], ["C", 0.1667, 0.6667, 0.3682], ["C", 0.3333, 0.0, 0.3682], ["C", 0.1667, 0.1667, 0.3682], ["C", 0.3333, 0.5, 0.3682], ["C", 0.5, 0.8333, 0.3682], ["C", 0.5, 0.3333, 0.3682], ["C", 0.6667, 0.6667, 0.3682], ["C", 0.8333, 0.0, 0.3682], ["C", 0.6667, 0.1667, 0.3682], ["C", 0.8333, 0.5, 0.3682], ["C", 0.0, 0.8333, 0.3682], ["C", 0.0, 0.3333, 0.3682], ["H", 0.1667, 0.6667, 0.3447], ["H", 0.3333, 0.0, 0.3447], ["H", 0.1667, 0.1667, 0.3447], ["H", 0.3333, 0.5, 0.3447], ["H", 0.5, 0.8333, 0.3447], ["H", 0.5, 0.3333, 0.3447], ["H", 0.6667, 0.6667, 0.3447], ["H", 0.8333, 0.0, 0.3447], ["H", 0.6667, 0.1667, 0.3447], ["H", 0.8333, 0.5, 0.3447], ["H", 0.0, 0.8333, 0.3447], ["H", 0.0, 0.3333, 0.3447], ["Si", 0.9977, 0.4928, 0.9981], ["Si", 0.1663, 0.8329, 0.0021], ["Si", 0.9955, 0.0014, 0.0001], ["Si", 0.1668, 0.331, 0.9998], ["Si", 0.3374, 0.6695, 0.9991], ["Si", 0.3278, 0.1615, 0.0001], ["Si", 0.4997, 0.4942, 0.9981], ["Si", 0.6636, 0.8349, 0.9995], ["Si", 0.4983, 0.9979, 0.0011], ["Si", 0.6647, 0.3288, 0.0011], ["Si", 0.832, 0.6659, 0.9968], ["Si", 0.8293, 0.1633, 0.0025], ["C", 0.165, 0.6625, 0.0125], ["C", 0.3326, 0.9999, 0.0148], ["C", 0.1646, 0.1644, 0.0143], ["C", 0.3352, 0.5, 0.0125], ["C", 0.4995, 0.8327, 0.0149], ["C", 0.4965, 0.3291, 0.0136], ["C", 0.6652, 0.665, 0.0115], ["C", 0.8297, 0.9965, 0.0151], ["C", 0.6639, 0.1649, 0.0152], ["C", 0.8335, 0.5001, 0.0123], ["C", 0.9961, 0.8318, 0.0128], ["C", 1.0, 0.3312, 0.014], ["Si", 0.1663, 0.6653, 0.0549], ["Si", 0.3335, 0.0005, 0.0559], ["Si", 0.1663, 0.1662, 0.0556], ["Si", 0.3343, 0.5003, 0.0547], ["Si", 0.5001, 0.8331, 0.0558], ["Si", 0.499, 0.3326, 0.0553], ["Si", 0.6664, 0.6663, 0.0544], ["Si", 0.8326, 0.999, 0.056], ["Si", 0.6659, 0.1663, 0.0561], ["Si", 0.8339, 0.5007, 0.0547], ["Si", 0.9984, 0.8327, 0.055], ["Si", 0.0004, 0.3335, 0.0554], ["C", 0.1667, 0.5, 0.0693], ["C", 0.3333, 0.8333, 0.0693], ["C", 0.1667, 1.0, 0.0693], ["C", 0.3333, 0.3333, 0.0693], ["C", 0.5, 0.6667, 0.0693], ["C", 0.5, 0.1667, 0.0693], ["C", 0.6667, 0.5, 0.0693], ["C", 0.8333, 0.8333, 0.0693], ["C", 0.6667, 1.0, 0.0693], ["C", 0.8333, 0.3333, 0.0693], ["C", 0.0, 0.6667, 0.0693], ["C", 0.0, 0.1667, 0.0693], ["Si", 0.1667, 0.5, 0.111], ["Si", 0.3333, 0.8333, 0.111], ["Si", 0.1667, 1.0, 0.111], ["Si", 0.3333, 0.3333, 0.111], ["Si", 0.5, 0.6667, 0.111], ["Si", 0.5, 0.1667, 0.111], ["Si", 0.6667, 0.5, 0.111], ["Si", 0.8333, 0.8333, 0.111], ["Si", 0.6667, 1.0, 0.111], ["Si", 0.8333, 0.3333, 0.111], ["Si", 0.0, 0.6667, 0.111], ["Si", 0.0, 0.1667, 0.111], ["C", 0.1667, 0.6667, 0.1249], ["C", 0.3333, 0.0, 0.1249], ["C", 0.1667, 0.1667, 0.1249], ["C", 0.3333, 0.5, 0.1249], ["C", 0.5, 0.8333, 0.1249], ["C", 0.5, 0.3333, 0.1249], ["C", 0.6667, 0.6667, 0.1249], ["C", 0.8333, 0.0, 0.1249], ["C", 0.6667, 0.1667, 0.1249], ["C", 0.8333, 0.5, 0.1249], ["C", 0.0, 0.8333, 0.1249], ["C", 0.0, 0.3333, 0.1249], ["Si", 0.1667, 0.6667, 0.1665], ["Si", 0.3333, 0.0, 0.1665], ["Si", 0.1667, 0.1667, 0.1665], ["Si", 0.3333, 0.5, 0.1665], ["Si", 0.5, 0.8333, 0.1665], ["Si", 0.5, 0.3333, 0.1665], ["Si", 0.6667, 0.6667, 0.1665], ["Si", 0.8333, 0.0, 0.1665], ["Si", 0.6667, 0.1667, 0.1665], ["Si", 0.8333, 0.5, 0.1665], ["Si", 0.0, 0.8333, 0.1665], ["Si", 0.0, 0.3333, 0.1665], ["C", 1.0, 0.5, 0.1803], ["C", 0.1667, 0.8333, 0.1803], ["C", 0.0, 0.0, 0.1803], ["C", 0.1667, 0.3333, 0.1803], ["C", 0.3333, 0.6667, 0.1803], ["C", 0.3333, 0.1667, 0.1803], ["C", 0.5, 0.5, 0.1803], ["C", 0.6667, 0.8333, 0.1803], ["C", 0.5, 1.0, 0.1803], ["C", 0.6667, 0.3333, 0.1803], ["C", 0.8333, 0.6667, 0.1803], ["C", 0.8333, 0.1667, 0.1803], ["Si", 1.0, 0.5, 0.2221], ["Si", 0.1667, 0.8333, 0.2221], ["Si", 0.0, 0.0, 0.2221], ["Si", 0.1667, 0.3333, 0.2221], ["Si", 0.3333, 0.6667, 0.2221], ["Si", 0.3333, 0.1667, 0.2221], ["Si", 0.5, 0.5, 0.2221], ["Si", 0.6667, 0.8333, 0.2221], ["Si", 0.5, 1.0, 0.2221], ["Si", 0.6667, 0.3333, 0.2221], ["Si", 0.8333, 0.6667, 0.2221], ["Si", 0.8333, 0.1667, 0.2221], ["C", 0.1667, 0.6667, 0.236], ["C", 0.3333, 0.0, 0.236], ["C", 0.1667, 0.1667, 0.236], ["C", 0.3333, 0.5, 0.236], ["C", 0.5, 0.8333, 0.236], ["C", 0.5, 0.3333, 0.236], ["C", 0.6667, 0.6667, 0.236], ["C", 0.8333, 0.0, 0.236], ["C", 0.6667, 0.1667, 0.236], ["C", 0.8333, 0.5, 0.236], ["C", 0.0, 0.8333, 0.236], ["C", 0.0, 0.3333, 0.236], ["H", 0.1667, 0.6667, 0.2595], ["H", 0.3333, 0.0, 0.2595], ["H", 0.1667, 0.1667, 0.2595], ["H", 0.3333, 0.5, 0.2595], ["H", 0.5, 0.8333, 0.2595], ["H", 0.5, 0.3333, 0.2595], ["H", 0.6667, 0.6667, 0.2595], ["H", 0.8333, 0.0, 0.2595], ["H", 0.6667, 0.1667, 0.2595], ["H", 0.8333, 0.5, 0.2595], ["H", 0.0, 0.8333, 0.2595], ["H", 0.0, 0.3333, 0.2595], ["O", 0.4899, 0.4013, 0.8615], ["O", 0.4223, 0.7111, 0.9042], ["O", 0.3523, 0.1133, 0.8066], ["O", 0.5048, 0.4597, 0.7165], ["Ta", 0.8767, 0.7245, 0.9162], ["O", 0.4895, 0.2719, 0.9117], ["Ta", 0.6419, 0.8987, 0.7235], ["Ta", 0.3259, 0.2463, 0.8786], ["O", 0.6767, 0.8635, 0.6404], ["O", 0.2862, 0.0385, 0.697], ["O", 0.7498, 0.4405, 0.846], ["Al", 0.3971, 0.3368, 0.6608], ["O", 0.0293, 0.5118, 0.6431], ["O", 0.1183, 0.4183, 0.7047], ["O", 0.6692, 0.9855, 0.9171], ["O", 0.1758, 0.8517, 0.7519], ["Ta", 0.9206, 0.416, 0.8414], ["O", 0.1377, 0.548, 0.9084], ["O", 0.8044, 0.2118, 0.8231], ["Ta", 0.4296, 0.2443, 0.7171], ["O", 0.0833, 0.5899, 0.8554], ["Ta", 0.6915, 0.0728, 0.7962], ["O", 0.8224, 0.4793, 0.9191], ["O", 0.9659, 0.2241, 0.9208], ["O", 0.4114, 0.2975, 0.7585], ["O", 0.8953, 0.3433, 0.8796], ["Ta", 0.9626, 0.407, 0.9207], ["O", 0.4096, 0.4893, 0.7957], ["O", 0.5207, 0.289, 0.678], ["O", 0.8156, 0.1505, 0.9673], ["Ta", 0.4898, 0.8473, 0.9357], ["O", 0.3629, 0.6945, 0.9636], ["O", 0.9149, 0.3615, 0.7512], ["O", 0.5084, 0.4699, 0.9618], ["Ta", 0.2923, 0.8857, 0.7199], ["O", 0.1913, 0.7344, 0.6939], ["O", 0.214, 0.243, 0.8442], ["O", 0.8282, 0.7064, 0.641], ["O", 0.1774, 0.8507, 0.9667], ["Al", 0.1783, 0.6897, 0.6564], ["O", 0.1598, 0.8288, 0.6399], ["O", 0.2779, 0.2585, 0.692], ["O", 0.3084, 0.1507, 0.963], ["O", 0.9172, 0.616, 0.7473], ["O", 0.1603, 0.8182, 0.8148], ["Ta", 0.7353, 0.7469, 0.7928], ["Ta", 0.0471, 0.7047, 0.7808], ["O", 0.1969, 0.0997, 0.9136], ["Ta", 0.7319, 0.3954, 0.6812], ["O", 0.3351, 0.5479, 0.7419], ["Ta", 0.844, 0.0396, 0.9374], ["Ta", 0.6194, 0.4191, 0.9345], ["O", 0.1532, 0.6054, 0.7698], ["O", 0.673, 0.0259, 0.6931], ["O", 0.1764, 0.327, 0.9644], ["O", 0.8764, 0.7024, 0.8746], ["Ta", 0.7858, 0.4267, 0.7602], ["O", 0.4902, 0.9897, 0.9655], ["Ta", 0.4865, 0.5193, 0.7545], ["Al", 0.2364, 0.2504, 0.9389], ["O", 0.6707, 0.5436, 0.7746], ["Ta", 0.1225, 0.0575, 0.6731], ["O", 0.6582, 0.3393, 0.7247], ["Ta", 0.6868, 0.5571, 0.8614], ["Al", 0.8215, 0.7496, 0.6784], ["O", 0.4901, 0.4925, 0.6411], ["Ta", 0.2354, 0.3869, 0.8172], ["O", 0.0037, 0.1407, 0.6853], ["O", 0.0182, 0.0107, 0.6377], ["O", 0.0798, 0.809, 0.9155], ["O", 0.5251, 0.0193, 0.6404], ["O", 0.8556, 0.3228, 0.6873], ["O", 0.5033, 0.9815, 0.8106], ["O", 0.8397, 0.1697, 0.6404], ["O", 0.7073, 0.3635, 0.6399], ["O", 0.4423, 0.84, 0.7265], ["O", 0.8612, 0.8873, 0.9156], ["Ta", 0.3299, 0.963, 0.8321], ["O", 0.9049, 0.518, 0.7991], ["O", 0.3547, 0.8277, 0.8573], ["O", 0.8265, 0.664, 0.9599], ["O", 0.1472, 0.3219, 0.7752], ["O", 0.3149, 0.5371, 0.8481], ["O", 0.8086, 0.5841, 0.6898], ["O", 0.6715, 0.6665, 0.8309], ["O", 0.7206, 0.0377, 0.7547], ["Ta", 0.2445, 0.9655, 0.9328], ["O", 0.3168, 0.064, 0.8649], ["O", 0.616, 0.7376, 0.7583], ["O", 0.7155, 0.7979, 0.7017], ["O", 0.9825, 0.014, 0.9644], ["O", 0.305, 0.1714, 0.6403], ["O", 0.9916, 0.4683, 0.9622], ["O", 0.6591, 0.3225, 0.9652], ["O", 0.1582, 0.3365, 0.6409], ["O", 0.7394, 0.9231, 0.8043], ["O", 0.6567, 0.5785, 0.9059], ["Al", 0.4582, 0.1766, 0.7763], ["O", 0.2902, 0.3562, 0.9063], ["O", 0.6616, 0.8543, 0.9631], ["Ta", 0.272, 0.6453, 0.8739], ["Ta", 0.0166, 0.3117, 0.6717], ["O", 0.9991, 0.885, 0.6901], ["O", 0.0683, 0.3959, 0.8208], ["O", 0.3775, 0.9271, 0.9162], ["O", 0.6448, 0.2418, 0.7819], ["Al", 0.6726, 0.0124, 0.6552], ["Ta", 0.1292, 0.4436, 0.7484], ["O", 0.3241, 0.681, 0.6409], ["O", 0.4303, 0.0873, 0.7415], ["O", 0.9257, 0.8023, 0.7885]]}, "structure_after_r2scan": {"lattice_angstrom": [[9.228, 5.328, 0.0], [-9.228, 5.328, 0.0], [0.0, 0.0, 45.356]], "sites_fractional": [["Si", 0.0041, 0.5045, 0.6054], ["Si", 0.1654, 0.8352, 0.604], ["Si", 0.0021, 0.0017, 0.6017], ["Si", 0.1669, 0.3367, 0.6039], ["Si", 0.3353, 0.6721, 0.6051], ["Si", 0.3295, 0.1659, 0.6035], ["Si", 0.4994, 0.5007, 0.6054], ["Si", 0.6672, 0.8362, 0.6047], ["Si", 0.5032, 0.0039, 0.6048], ["Si", 0.6744, 0.3392, 0.604], ["Si", 0.8329, 0.6751, 0.6059], ["Si", 0.8369, 0.1687, 0.6034], ["C", 0.1675, 0.6691, 0.5903], ["C", 0.3343, 0.002, 0.5912], ["C", 0.1675, 0.1712, 0.5895], ["C", 0.3342, 0.5029, 0.5914], ["C", 0.5011, 0.8364, 0.5904], ["C", 0.5015, 0.3335, 0.5916], ["C", 0.6643, 0.6676, 0.5912], ["C", 0.8349, 0.0019, 0.5898], ["C", 0.6704, 0.1707, 0.5904], ["C", 0.8383, 0.5081, 0.5915], ["C", 0.0003, 0.835, 0.5897], ["C", 0.0009, 0.3368, 0.5909], ["Si", 0.1664, 0.6669, 0.5489], ["Si", 0.3337, 0.0001, 0.549], ["Si", 0.1669, 0.1678, 0.5482], ["Si", 0.3336, 0.5008, 0.5492], ["Si", 0.4999, 0.8335, 0.549], ["Si", 0.5004, 0.3332, 0.5492], ["Si", 0.6658, 0.6666, 0.5493], ["Si", 0.8332, 1.0, 0.5485], ["Si", 0.6673, 0.1672, 0.5488], ["Si", 0.8349, 0.5022, 0.5493], ["Si", 0.9996, 0.8327, 0.5485], ["Si", 1.0, 0.3341, 0.5488], ["C", 0.1667, 0.5, 0.5349], ["C", 0.3333, 0.8333, 0.5349], ["C", 0.1667, 1.0, 0.5349], ["C", 0.3333, 0.3333, 0.5349], ["C", 0.5, 0.6667, 0.5349], ["C", 0.5, 0.1667, 0.5349], ["C", 0.6667, 0.5, 0.5349], ["C", 0.8333, 0.8333, 0.5349], ["C", 0.6667, 1.0, 0.5349], ["C", 0.8333, 0.3333, 0.5349], ["C", 0.0, 0.6667, 0.5349], ["C", 0.0, 0.1667, 0.5349], ["Si", 0.1667, 0.5, 0.4932], ["Si", 0.3333, 0.8333, 0.4932], ["Si", 0.1667, 1.0, 0.4932], ["Si", 0.3333, 0.3333, 0.4932], ["Si", 0.5, 0.6667, 0.4932], ["Si", 0.5, 0.1667, 0.4932], ["Si", 0.6667, 0.5, 0.4932], ["Si", 0.8333, 0.8333, 0.4932], ["Si", 0.6667, 1.0, 0.4932], ["Si", 0.8333, 0.3333, 0.4932], ["Si", 0.0, 0.6667, 0.4932], ["Si", 0.0, 0.1667, 0.4932], ["C", 0.1667, 0.6667, 0.4793], ["C", 0.3333, 0.0, 0.4793], ["C", 0.1667, 0.1667, 0.4793], ["C", 0.3333, 0.5, 0.4793], ["C", 0.5, 0.8333, 0.4793], ["C", 0.5, 0.3333, 0.4793], ["C", 0.6667, 0.6667, 0.4793], ["C", 0.8333, 0.0, 0.4793], ["C", 0.6667, 0.1667, 0.4793], ["C", 0.8333, 0.5, 0.4793], ["C", 0.0, 0.8333, 0.4793], ["C", 0.0, 0.3333, 0.4793], ["Si", 0.1667, 0.6667, 0.4376], ["Si", 0.3333, 0.0, 0.4376], ["Si", 0.1667, 0.1667, 0.4376], ["Si", 0.3333, 0.5, 0.4376], ["Si", 0.5, 0.8333, 0.4376], ["Si", 0.5, 0.3333, 0.4376], ["Si", 0.6667, 0.6667, 0.4376], ["Si", 0.8333, 0.0, 0.4376], ["Si", 0.6667, 0.1667, 0.4376], ["Si", 0.8333, 0.5, 0.4376], ["Si", 0.0, 0.8333, 0.4376], ["Si", 0.0, 0.3333, 0.4376], ["C", 1.0, 0.5, 0.4239], ["C", 0.1667, 0.8333, 0.4239], ["C", 0.0, 0.0, 0.4239], ["C", 0.1667, 0.3333, 0.4239], ["C", 0.3333, 0.6667, 0.4239], ["C", 0.3333, 0.1667, 0.4239], ["C", 0.5, 0.5, 0.4239], ["C", 0.6667, 0.8333, 0.4239], ["C", 0.5, 1.0, 0.4239], ["C", 0.6667, 0.3333, 0.4239], ["C", 0.8333, 0.6667, 0.4239], ["C", 0.8333, 0.1667, 0.4239], ["Si", 1.0, 0.5, 0.3821], ["Si", 0.1667, 0.8333, 0.3821], ["Si", 0.0, 0.0, 0.3821], ["Si", 0.1667, 0.3333, 0.3821], ["Si", 0.3333, 0.6667, 0.3821], ["Si", 0.3333, 0.1667, 0.3821], ["Si", 0.5, 0.5, 0.3821], ["Si", 0.6667, 0.8333, 0.3821], ["Si", 0.5, 1.0, 0.3821], ["Si", 0.6667, 0.3333, 0.3821], ["Si", 0.8333, 0.6667, 0.3821], ["Si", 0.8333, 0.1667, 0.3821], ["C", 0.1667, 0.6667, 0.3682], ["C", 0.3333, 0.0, 0.3682], ["C", 0.1667, 0.1667, 0.3682], ["C", 0.3333, 0.5, 0.3682], ["C", 0.5, 0.8333, 0.3682], ["C", 0.5, 0.3333, 0.3682], ["C", 0.6667, 0.6667, 0.3682], ["C", 0.8333, 0.0, 0.3682], ["C", 0.6667, 0.1667, 0.3682], ["C", 0.8333, 0.5, 0.3682], ["C", 0.0, 0.8333, 0.3682], ["C", 0.0, 0.3333, 0.3682], ["H", 0.1667, 0.6667, 0.3447], ["H", 0.3333, 0.0, 0.3447], ["H", 0.1667, 0.1667, 0.3447], ["H", 0.3333, 0.5, 0.3447], ["H", 0.5, 0.8333, 0.3447], ["H", 0.5, 0.3333, 0.3447], ["H", 0.6667, 0.6667, 0.3447], ["H", 0.8333, 0.0, 0.3447], ["H", 0.6667, 0.1667, 0.3447], ["H", 0.8333, 0.5, 0.3447], ["H", 0.0, 0.8333, 0.3447], ["H", 0.0, 0.3333, 0.3447], ["Si", 0.9976, 0.491, 0.9987], ["Si", 0.1647, 0.8298, 0.0027], ["Si", 0.0, 0.0039, 0.9998], ["Si", 0.1675, 0.3304, 0.9997], ["Si", 0.336, 0.6661, 0.9995], ["Si", 0.3272, 0.1597, 0.0007], ["Si", 0.4999, 0.4927, 0.9985], ["Si", 0.6634, 0.8325, 0.9998], ["Si", 0.4935, 0.9953, 0.9998], ["Si", 0.6646, 0.3272, 0.0014], ["Si", 0.8324, 0.6639, 0.9973], ["Si", 0.8285, 0.1615, 0.0014], ["C", 0.1647, 0.6605, 0.013], ["C", 0.3311, 0.9974, 0.015], ["C", 0.1656, 0.1648, 0.0147], ["C", 0.3352, 0.4986, 0.0126], ["C", 0.499, 0.8324, 0.0142], ["C", 0.4968, 0.3275, 0.0137], ["C", 0.6653, 0.6639, 0.0117], ["C", 0.8311, 0.9958, 0.0142], ["C", 0.6622, 0.1613, 0.0143], ["C", 0.8333, 0.4983, 0.0126], ["C", 0.9962, 0.8319, 0.0127], ["C", 0.9988, 0.3284, 0.0137], ["Si", 0.1662, 0.6647, 0.0552], ["Si", 0.3336, 0.0002, 0.056], ["Si", 0.1664, 0.1662, 0.0557], ["Si", 0.3342, 0.4999, 0.0549], ["Si", 0.5, 0.8334, 0.0555], ["Si", 0.4989, 0.3322, 0.0554], ["Si", 0.6664, 0.6661, 0.0546], ["Si", 0.833, 0.999, 0.0556], ["Si", 0.6654, 0.1652, 0.0557], ["Si", 0.8338, 0.5003, 0.0549], ["Si", 0.9983, 0.833, 0.0551], ["Si", 1.0, 0.3326, 0.0553], ["C", 0.1667, 0.5, 0.0693], ["C", 0.3333, 0.8333, 0.0693], ["C", 0.1667, 1.0, 0.0693], ["C", 0.3333, 0.3333, 0.0693], ["C", 0.5, 0.6667, 0.0693], ["C", 0.5, 0.1667, 0.0693], ["C", 0.6667, 0.5, 0.0693], ["C", 0.8333, 0.8333, 0.0693], ["C", 0.6667, 1.0, 0.0693], ["C", 0.8333, 0.3333, 0.0693], ["C", 0.0, 0.6667, 0.0693], ["C", 0.0, 0.1667, 0.0693], ["Si", 0.1667, 0.5, 0.111], ["Si", 0.3333, 0.8333, 0.111], ["Si", 0.1667, 1.0, 0.111], ["Si", 0.3333, 0.3333, 0.111], ["Si", 0.5, 0.6667, 0.111], ["Si", 0.5, 0.1667, 0.111], ["Si", 0.6667, 0.5, 0.111], ["Si", 0.8333, 0.8333, 0.111], ["Si", 0.6667, 1.0, 0.111], ["Si", 0.8333, 0.3333, 0.111], ["Si", 0.0, 0.6667, 0.111], ["Si", 0.0, 0.1667, 0.111], ["C", 0.1667, 0.6667, 0.1249], ["C", 0.3333, 0.0, 0.1249], ["C", 0.1667, 0.1667, 0.1249], ["C", 0.3333, 0.5, 0.1249], ["C", 0.5, 0.8333, 0.1249], ["C", 0.5, 0.3333, 0.1249], ["C", 0.6667, 0.6667, 0.1249], ["C", 0.8333, 0.0, 0.1249], ["C", 0.6667, 0.1667, 0.1249], ["C", 0.8333, 0.5, 0.1249], ["C", 0.0, 0.8333, 0.1249], ["C", 0.0, 0.3333, 0.1249], ["Si", 0.1667, 0.6667, 0.1665], ["Si", 0.3333, 0.0, 0.1665], ["Si", 0.1667, 0.1667, 0.1665], ["Si", 0.3333, 0.5, 0.1665], ["Si", 0.5, 0.8333, 0.1665], ["Si", 0.5, 0.3333, 0.1665], ["Si", 0.6667, 0.6667, 0.1665], ["Si", 0.8333, 0.0, 0.1665], ["Si", 0.6667, 0.1667, 0.1665], ["Si", 0.8333, 0.5, 0.1665], ["Si", 0.0, 0.8333, 0.1665], ["Si", 0.0, 0.3333, 0.1665], ["C", 1.0, 0.5, 0.1803], ["C", 0.1667, 0.8333, 0.1803], ["C", 0.0, 0.0, 0.1803], ["C", 0.1667, 0.3333, 0.1803], ["C", 0.3333, 0.6667, 0.1803], ["C", 0.3333, 0.1667, 0.1803], ["C", 0.5, 0.5, 0.1803], ["C", 0.6667, 0.8333, 0.1803], ["C", 0.5, 1.0, 0.1803], ["C", 0.6667, 0.3333, 0.1803], ["C", 0.8333, 0.6667, 0.1803], ["C", 0.8333, 0.1667, 0.1803], ["Si", 1.0, 0.5, 0.2221], ["Si", 0.1667, 0.8333, 0.2221], ["Si", 0.0, 0.0, 0.2221], ["Si", 0.1667, 0.3333, 0.2221], ["Si", 0.3333, 0.6667, 0.2221], ["Si", 0.3333, 0.1667, 0.2221], ["Si", 0.5, 0.5, 0.2221], ["Si", 0.6667, 0.8333, 0.2221], ["Si", 0.5, 1.0, 0.2221], ["Si", 0.6667, 0.3333, 0.2221], ["Si", 0.8333, 0.6667, 0.2221], ["Si", 0.8333, 0.1667, 0.2221], ["C", 0.1667, 0.6667, 0.236], ["C", 0.3333, 0.0, 0.236], ["C", 0.1667, 0.1667, 0.236], ["C", 0.3333, 0.5, 0.236], ["C", 0.5, 0.8333, 0.236], ["C", 0.5, 0.3333, 0.236], ["C", 0.6667, 0.6667, 0.236], ["C", 0.8333, 0.0, 0.236], ["C", 0.6667, 0.1667, 0.236], ["C", 0.8333, 0.5, 0.236], ["C", 0.0, 0.8333, 0.236], ["C", 0.0, 0.3333, 0.236], ["H", 0.1667, 0.6667, 0.2595], ["H", 0.3333, 0.0, 0.2595], ["H", 0.1667, 0.1667, 0.2595], ["H", 0.3333, 0.5, 0.2595], ["H", 0.5, 0.8333, 0.2595], ["H", 0.5, 0.3333, 0.2595], ["H", 0.6667, 0.6667, 0.2595], ["H", 0.8333, 0.0, 0.2595], ["H", 0.6667, 0.1667, 0.2595], ["H", 0.8333, 0.5, 0.2595], ["H", 0.0, 0.8333, 0.2595], ["H", 0.0, 0.3333, 0.2595], ["O", 0.4889, 0.3881, 0.8648], ["O", 0.4236, 0.6862, 0.9045], ["O", 0.3453, 0.083, 0.8055], ["O", 0.499, 0.44, 0.7171], ["Ta", 0.8886, 0.7146, 0.9174], ["O", 0.4864, 0.2555, 0.9133], ["Ta", 0.6392, 0.882, 0.7233], ["Ta", 0.3257, 0.226, 0.8813], ["O", 0.6751, 0.8572, 0.6402], ["O", 0.2849, 0.0207, 0.6972], ["O", 0.7474, 0.4201, 0.8477], ["Al", 0.3989, 0.3262, 0.6612], ["O", 0.0264, 0.5097, 0.6426], ["O", 0.1156, 0.3983, 0.706], ["O", 0.6628, 0.9717, 0.9156], ["O", 0.1756, 0.8258, 0.7532], ["Ta", 0.914, 0.3883, 0.8425], ["O", 0.1326, 0.533, 0.9086], ["O", 0.7954, 0.1871, 0.8243], ["Ta", 0.4287, 0.2251, 0.717], ["O", 0.0827, 0.5634, 0.8546], ["Ta", 0.6873, 0.0471, 0.797], ["O", 0.8229, 0.4679, 0.9199], ["O", 0.9695, 0.2064, 0.9208], ["O", 0.4136, 0.277, 0.7586], ["O", 0.8915, 0.3248, 0.8812], ["Ta", 0.9603, 0.3933, 0.9225], ["O", 0.4062, 0.4641, 0.7962], ["O", 0.5211, 0.2755, 0.6783], ["O", 0.8115, 0.1442, 0.9658], ["Ta", 0.483, 0.8252, 0.9346], ["O", 0.3593, 0.6853, 0.9637], ["O", 0.9128, 0.337, 0.7519], ["O", 0.5143, 0.4711, 0.9623], ["Ta", 0.2893, 0.8661, 0.7203], ["O", 0.1864, 0.7195, 0.6936], ["O", 0.2181, 0.2193, 0.8452], ["O", 0.8273, 0.6961, 0.6409], ["O", 0.1696, 0.8367, 0.9671], ["Al", 0.1749, 0.6836, 0.6556], ["O", 0.1609, 0.8282, 0.6401], ["O", 0.2778, 0.241, 0.692], ["O", 0.303, 0.1399, 0.9639], ["O", 0.9168, 0.5911, 0.7483], ["O", 0.155, 0.794, 0.8162], ["Ta", 0.7356, 0.7247, 0.7931], ["Ta", 0.0449, 0.6795, 0.7822], ["O", 0.1958, 0.0698, 0.9145], ["Ta", 0.733, 0.3847, 0.6808], ["O", 0.3344, 0.5305, 0.7431], ["Ta", 0.8337, 0.0236, 0.9365], ["Ta", 0.6146, 0.4115, 0.9354], ["O", 0.1501, 0.5787, 0.7721], ["O", 0.6699, 0.0119, 0.6935], ["O", 0.1792, 0.3257, 0.9644], ["O", 0.8784, 0.6852, 0.8756], ["Ta", 0.7842, 0.4009, 0.7606], ["O", 0.4676, 0.9804, 0.9635], ["Ta", 0.4852, 0.4994, 0.7555], ["Al", 0.1839, 0.201, 0.9404], ["O", 0.6705, 0.5245, 0.7749], ["Ta", 0.1231, 0.0413, 0.6723], ["O", 0.6587, 0.3216, 0.7248], ["Ta", 0.688, 0.5405, 0.8628], ["Al", 0.8203, 0.7367, 0.678], ["O", 0.4867, 0.482, 0.6414], ["Ta", 0.2326, 0.3594, 0.8185], ["O", 0.0043, 0.1265, 0.6853], ["O", 0.0176, 0.0038, 0.6376], ["O", 0.087, 0.7991, 0.9174], ["O", 0.5264, 0.0156, 0.6404], ["O", 0.8565, 0.3124, 0.6873], ["O", 0.4986, 0.9557, 0.8106], ["O", 0.8394, 0.1624, 0.6407], ["O", 0.7067, 0.3584, 0.6397], ["O", 0.4384, 0.8174, 0.7256], ["O", 0.8659, 0.8766, 0.9174], ["Ta", 0.3268, 0.9415, 0.8327], ["O", 0.9012, 0.4922, 0.8002], ["O", 0.3537, 0.8023, 0.8567], ["O", 0.8301, 0.6592, 0.9604], ["O", 0.1449, 0.2963, 0.7758], ["O", 0.3116, 0.5141, 0.8484], ["O", 0.805, 0.5717, 0.6904], ["O", 0.6735, 0.6464, 0.8313], ["O", 0.7149, 0.0165, 0.7552], ["Ta", 0.2647, 0.9597, 0.9359], ["O", 0.3215, 0.0467, 0.8652], ["O", 0.6145, 0.7168, 0.7587], ["O", 0.7135, 0.7832, 0.7015], ["O", 0.0021, 0.0311, 0.9633], ["O", 0.3057, 0.1641, 0.6401], ["O", 0.9939, 0.4649, 0.9628], ["O", 0.6603, 0.3176, 0.9654], ["O", 0.1553, 0.331, 0.641], ["O", 0.7402, 0.9025, 0.8044], ["O", 0.6595, 0.568, 0.9069], ["Al", 0.4557, 0.1527, 0.776], ["O", 0.2617, 0.3153, 0.9075], ["O", 0.6605, 0.8494, 0.9629], ["Ta", 0.2686, 0.6225, 0.8739], ["Ta", 0.0164, 0.2969, 0.672], ["O", 0.9979, 0.8708, 0.6898], ["O", 0.0605, 0.3583, 0.8231], ["O", 0.3693, 0.8948, 0.9142], ["O", 0.6414, 0.2187, 0.7821], ["Al", 0.6715, 0.0052, 0.6553], ["Ta", 0.13, 0.4209, 0.7496], ["O", 0.3229, 0.6782, 0.6406], ["O", 0.4302, 0.0666, 0.741], ["O", 0.9252, 0.7801, 0.7884]]}, "definitions": "The barrier for holes is the channel's valence edge less the insulator's, and that for electrons is the insulator's conduction edge less the channel's. By our own rule, the glass's valence edge passes over one filled level for every 20 anions, which in oxides usually puts it 0.2 to 0.7 eV under the highest, and with nitrogen can put it further. Its conduction edge passes over up to as many empty levels that are spread over fewer than ten atoms.", "run_times": ["r²SCAN and HSE06 on the channel's crystal (8 atoms): 8 s on 16 vCPUs (Intel Xeon).", "melt, quench and vibrations of the glass with PET-MAD, 6 runs (99 atoms): 953 to 1,958 s each on 4 vCPUs (AMD EPYC, Intel Xeon).", "r²SCAN relaxation of the glass in the DFT code, 6 runs (99 atoms): 158 to 726 s each on 16 vCPUs (AMD EPYC, Intel Xeon).", "levels of the glass in the DFT code, once with HSE06 and twice with dielectric-dependent PBE0, 6 runs (99 atoms): 234 to 569 s each on 16 vCPUs (AMD EPYC, Intel Xeon).", "melt and quench of the insulator on the channel with PET-MAD, 10 runs (279 atoms): 725 to 3,157 s each on 16 vCPUs (AMD EPYC, Intel Xeon).", "r²SCAN relaxation of the stack in the DFT code, 10 runs (375 atoms): 165 to 939 s each on 16 vCPUs (AMD EPYC, Intel Xeon)."]}